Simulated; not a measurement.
{"formula": "Zn5Bi", "space_group": "P6/mmm", "property": "optical response and colour of a metal", "method": {"name": "r²SCAN", "program": "dft", "known_error": "In our tests on 21 metals, its reflectance near 633 nm missed the measured one by 4 percentage points in the median, but by 19 to 28 in copper, TiN and AuAl₂, and in an earlier test by 38 in VN."}, "notes": ["The spectrum is that of independent particles, without local fields or spin–orbit coupling. The free electrons' damping isn't calculated, but taken as 0.1 eV. The transitions between bands are smeared by 0.1 eV, and their lifetimes, which would smooth peaks and dips, are left out.", "A reflectance is a flat surface's at normal incidence, and the colour is that of its mirror reflection in daylight. They and ε are means over polarisations. The film is free-standing and has that mean ε, and the sunlight is AM1.5G. The sphere is far smaller than the wavelength, and a value for a range is a mean over photon energy.", "The lowest plasmon is taken as the first energy at which ε₁ rises through zero with an ε₂ under 2, or under 5 if that zero is sharp. The strongest peak of energy loss can lie far higher. Over 8 eV ε₁ often grazes zero, so the plasmon can be many eV wide, and another zero could have counted. Its energy hasn't been tested against measurement."], "structure": {"cell": {"a": 5.407, "c": 4.207}, "sites": [["Zn", "2c", "1/3", "2/3", 0], ["Zn", "3g", 0.5, 0, 0.5], ["Bi", "1a", 0, 0, 0]], "relaxed_in": "r²SCAN", "starting_structure": "a calculated one from the Alexandria database"}, "values": {"unscreened_plasma_energy_of_free_electrons_eV": 8.21, "least_unscreened_plasma_energy_over_polarisations_eV": 7.45, "polarisation_of_plasmon_and_onset": "across c", "lowest_plasmon_eV": 12.65, "interband_onset_eV": null, "reflectance_percent": {"450 nm": 83, "550 nm": 84, "633 nm": 80, "650 nm": 80}, "permittivity_at_633_nm": {"ε1": -34, "ε2": 35}, "interband_ε2": {"0.5 eV": 153, "0.75 eV": 83, "1 eV": 65, "1.25 eV": 41, "1.5 eV": 37, "2 eV": 33, "3 eV": 9.4, "5 eV": 2.0}, "plasmonic_quality_−ε1/ε2_at_633_nm": 0.98, "colour_CIELAB": {"L*": 93, "a*": -2, "b*": 0, "C*": 2}, "sunlight_absorbed_by_an_opaque_piece_percent": 17, "daylight_through_a_10_nm_film_percent": 10, "width_of_hyperbolic_range_eV": 0.0, "absorption_of_a_small_sphere_in_water_um2_per_um3": {"400 to 700 nm": 5.4, "700 to 1350 nm": 2.0}, "mean_interband_ε2_from_800_to_2500_nm": 68}, "ground_state": {"method": "r²SCAN", "program": "dft", "energy_above_hull_meV_per_atom": 155, "magnetic_order": "none"}, "notes_on_the_results": {"notes": ["The free electrons' plasma energy is 8.21 eV (8.6 across c and 7.4 along c). The plasmon is given for light polarised across c, where the crystal conducts best. With the transitions between bands, the lowest plasmon lies at 12.65 eV, where that polarisation's ε₁ rises through zero and ε₂, with the free electrons' part, is 0.57.", "For light polarised across c, the ε₂ of the transitions between bands is already over 1 at 0.3 eV, the lowest energy that is looked at, so no onset is given. A clear window, in which it stays under 1 just above the plasmon, is looked for only where the plasmon lies under 5 eV.", "At 633 nm, by axis, ε is −45 + 30i across c and −11 + 44i along c. Depending on the polarisation, it reflects 86% across c and 70% along c, a contrast of 16 points.", "Between 0.5 and 5 eV, a small sphere of it in water absorbs with its most prominent peak at 3.36 eV, where its cross-section for each volume is 15 μm² per μm³ and ε is −7.9 + 12i for the polarisation that absorbs most. By 5 eV that cross-section has risen further, to 57. The sphere's plasmon needs ε₁ near −3.5 and a small ε₂."]}, "run_times": {"this_property": ["r²SCAN single point with independent-particle optics (6 atoms, 640 k-points, 72 bands, k·p interpolation between the k-points): 56 s on 4 vCPUs (Intel Xeon)."]}}